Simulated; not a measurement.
{"formula": "Y5AuAl4", "space_group": "P4/mmm", "property": "Mössbauer parameters", "of": {"nucleus": "197Au"}, "method": {"name": "r²SCAN", "program": "dft", "known_error": "Those of linear gold(I) were 11 to 38% too small, and those of square-planar gold(III) up to 1.9 mm/s off, most of all where the measured one is near zero."}, "notes": ["Spin–orbit coupling is left out, which can move the gradients at and beside Au. In our tests it moved some heavy elements' by next to nothing, and Bi's in Bi₂Se₃ by over half.", "The line was fitted to shifts from −1.47 to +2.45 mm/s, so one outside that range may be further off."], "values": {"sites": {"Au": {"isomer_shift_mm_per_s": null, "quadrupole_splitting_mm_per_s": -0.34, "Vzz_1e21_V_per_m2": -3.24, "asymmetry": 0, "Vzz_axis": "along c"}}}, "structure": {"cell": {"a": 3.61, "c": 17.965}, "sites": [["Y", "1a", 0, 0, 0], ["Y", "2g", 0, 0, 0.1998], ["Y", "2g", 0, 0, 0.4023], ["Au", "1d", 0.5, 0.5, 0.5], ["Al", "2h", 0.5, 0.5, 0.0994], ["Al", "2h", 0.5, 0.5, 0.2991]], "relaxed_in": "r²SCAN", "starting_structure": "a calculated one from the Alexandria database"}, "ground_state": {"method": "r²SCAN", "program": "dft", "energy_above_hull_meV_per_atom": 53, "magnetic_order": "none"}, "notes_on_the_results": {"notes": ["The parameters are for atoms at rest. Velocities are for the γ ray of 77.3 keV. The splitting has the sign of eQVzz, for the ground level's tabulated quadrupole moment Q of +547 mb (Stone, IAEA, INDC(NDS)-0833, 2021).", "At Au the isomer shift comes out as +5.71 mm/s.", "By Löwdin's projections in the DFT code, Au's d orbitals hold 9.58 electrons, and dxy + dx²−y² − (dxz + dyz)/2 − dz² is 0.00, with z along the axis of Vzz. These counts move charge from anions to cations, so they compare only between sites with like neighbours, and to about 0.03 electron. A positive imbalance makes Vzz more positive, but uneven p orbitals, which aren't counted, often outweigh it.", "The isomer shift is against a source in Pt, from the density at the nucleus by a straight line that is fitted to the measured shifts of 12 sites. It misses those by nearly a fifth of their range, so the shift isn't given as a value."]}, "run_times": {"this_property": ["r²SCAN single point with electric field gradients (10 atoms, 1,734 k-points): 80 s on 4 vCPUs (Intel Xeon).", "r²SCAN single point with electric field gradients on a coarser k-mesh as a check (10 atoms, 784 k-points): 76 s on 4 vCPUs (Intel Xeon).", "r²SCAN single point (10 atoms, 392 k-points): 18 s on 4 vCPUs (AMD EPYC).", "Together these used 12 vCPU-minutes."]}}